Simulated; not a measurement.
{"formula": "BaAsSe3", "space_group": "P2_1/c", "property": "phonon spectrum", "method": {"name": "harmonic phonons by finite displacements in r²SCAN+rVV10", "program": "The DFT code for the forces and phonopy 4.13 for the interpolation, with our own scripts for the force constants and sums", "known_error": "In our tests of r²SCAN on insulators without moments, the highest optical frequency at Γ, without any longitudinal shift, was typically 1.3% from the measured one (91 crystals) and the entropy at 298 K 1.2% (62), with nine in ten within about 6 and 4%, but one soft polar mode was 30% too low."}, "notes": ["The force constants are from frozen waves at 8 distinct wavevectors, on a superlattice that is at least 14 Å across.", "The LO–TO splitting is from Born charges and ε∞ found by perturbation theory with r²SCAN.", "The optical frequencies at Γ are without the shift of the longitudinal modes.", "The sums over the modes are given whether or not the crystal survives to each temperature, and leave out anharmonicity and thermal expansion.", "An instability between the calculated wavevectors could be missed, as could a weak one to a uniform strain.", "The Debye temperature is that of a Debye spectrum with the same mean frequency, and can lie far from the usual one, which rests on the sound waves.", "The dispersion's lines are in the reciprocal axes of the conventional cell, and run from Γ up to the wave that doubles the primitive cell. A point with * is interpolated, which is least sure for the lowest branches, and can make a real mode imaginary. At ζ = 0 the longitudinal modes have their shift for that direction.", "Wavevectors q are in the reciprocal axes of the conventional cell.", "The remaining notes are on the crystal's structure and ground state.", "The gap in r²SCAN+rVV10 is typically 20 to 30% too narrow, by our tests."], "structure": {"cell": {"a": 7.187, "b": 8.158, "c": 12.392, "beta": 124.15}, "sites": [["Ba", "4e", 0.207, 0.1025, 0.2495], ["As", "4e", 0.1257, 0.614, 0.067], ["Se", "4e", 0.1269, 0.1938, 0.9536], ["Se", "4e", 0.2936, 0.7083, 0.965], ["Se", "4e", 0.3602, 0.5047, 0.2722]], "relaxed_in": "r²SCAN+rVV10", "starting_structure": "a calculated one from the Alexandria database"}, "values": {"has_imaginary_modes": false, "highest_frequency_cm-1": 324, "optical_frequencies_at_gamma_cm-1": [45, 48, 49, 49, 52, 57, 61, 62, 63, 66, 67, 71, 75, 75, 80, 81, 83, 84, 86, 90, 92, 93, 93, 99, 102, 102, 104, 105, 105, 106, 114, 114, 117, 118, 119, 128, 129, 130, 131, 138, 140, 142, 143, 194, 194, 226, 227, 289, 289, 303, 304, 305, 307, 311, 314, 318, 318], "highest_longitudinal_frequency_at_gamma_cm-1": 324, "frequencies_at_zone_boundary_cm-1": {"q = (1/2, 0, 0)": [22, 26, 32, 37, 39, 45, 50, 50, 58, 61, 66, 66, 66, 69, 70, 72, 74, 76, 78, 80, 83, 83, 90, 91, 93, 97, 101, 103, 107, 111, 113, 114, 114, 116, 118, 120, 120, 121, 127, 132, 132, 133, 134, 135, 138, 144, 192, 195, 225, 227, 289, 290, 302, 307, 307, 309, 312, 313, 315, 321], "q = (0, 1/2, 0)": [25, 25, 36, 36, 45, 45, 50, 50, 52, 52, 60, 60, 69, 69, 71, 71, 80, 80, 84, 84, 87, 87, 90, 90, 92, 92, 99, 99, 104, 104, 109, 109, 110, 110, 115, 115, 119, 119, 127, 127, 131, 131, 139, 139, 147, 147, 195, 195, 228, 228, 289, 289, 304, 304, 306, 306, 314, 314, 320, 320], "q = (1/2, 0, 1/2)": [27, 27, 38, 38, 44, 44, 47, 47, 58, 58, 65, 65, 67, 67, 70, 70, 74, 74, 79, 79, 83, 83, 92, 92, 97, 97, 103, 103, 108, 108, 110, 110, 113, 113, 118, 118, 126, 126, 129, 129, 131, 131, 135, 135, 142, 142, 193, 193, 226, 226, 290, 290, 304, 304, 310, 310, 312, 312, 317, 317], "q = (1/2, 1/2, 0)": [28, 28, 35, 35, 40, 40, 48, 48, 57, 57, 59, 59, 66, 66, 73, 73, 75, 75, 83, 83, 86, 86, 93, 93, 95, 95, 104, 104, 108, 108, 112, 112, 117, 117, 119, 119, 122, 122, 128, 128, 131, 131, 134, 134, 142, 142, 194, 194, 226, 226, 290, 290, 304, 304, 309, 309, 311, 311, 319, 319], "q = (0, 0, 1/2)": [29, 29, 30, 30, 44, 44, 51, 51, 55, 55, 62, 62, 67, 67, 71, 71, 80, 80, 82, 82, 86, 86, 89, 89, 93, 93, 100, 100, 104, 104, 106, 106, 112, 112, 115, 115, 119, 119, 128, 128, 135, 135, 140, 140, 144, 144, 194, 194, 228, 228, 289, 289, 304, 304, 306, 306, 313, 313, 321, 321], "q = (0, 1/2, 1/2)": [29, 29, 36, 36, 38, 38, 48, 48, 57, 57, 65, 65, 70, 70, 71, 71, 78, 78, 80, 80, 86, 86, 89, 89, 93, 93, 100, 100, 104, 104, 108, 108, 111, 111, 116, 116, 120, 120, 128, 128, 129, 129, 139, 139, 145, 145, 195, 195, 227, 227, 288, 288, 305, 305, 305, 305, 312, 312, 322, 322], "q = (1/2, 1/2, 1/2)": [33, 33, 34, 34, 42, 42, 44, 44, 58, 58, 60, 60, 63, 63, 69, 69, 79, 79, 81, 81, 86, 86, 94, 94, 97, 97, 103, 103, 107, 107, 112, 112, 113, 113, 122, 122, 123, 123, 129, 129, 132, 132, 135, 135, 140, 140, 194, 194, 226, 226, 290, 290, 305, 305, 309, 309, 313, 313, 317, 317]}, "dispersion_cm-1": {"(ζ, 0, 0)": {"ζ = 0": [0, 0, 0, 45, 48, 49, 49, 52, 57, 61, 62, 65, 66, 67, 71, 75, 76, 81, 83, 84, 84, 87, 90, 92, 93, 94, 99, 102, 103, 104, 105, 105, 106, 114, 114, 118, 119, 119, 128, 129, 130, 136, 140, 142, 143, 143, 194, 194, 226, 229, 289, 289, 303, 304, 307, 307, 311, 315, 318, 322], "ζ = 1/4*": [14, 16, 35, 37, 40, 47, 50, 52, 55, 58, 64, 64, 67, 70, 72, 73, 74, 78, 80, 80, 83, 84, 90, 92, 94, 98, 99, 101, 105, 106, 109, 109, 111, 114, 117, 118, 122, 123, 127, 129, 130, 134, 139, 139, 141, 143, 193, 194, 227, 227, 289, 290, 303, 304, 307, 310, 311, 313, 316, 321], "ζ = 1/2": [22, 26, 32, 37, 39, 45, 50, 50, 58, 61, 66, 66, 66, 69, 70, 72, 74, 76, 78, 80, 83, 83, 90, 91, 93, 97, 101, 103, 107, 111, 113, 114, 114, 116, 118, 120, 120, 121, 127, 132, 132, 133, 134, 135, 138, 144, 192, 195, 225, 227, 289, 290, 302, 307, 307, 309, 312, 313, 315, 321]}, "(0, ζ, 0)": {"ζ = 0": [0, 0, 0, 45, 48, 49, 50, 52, 57, 61, 62, 63, 66, 67, 71, 75, 76, 80, 81, 83, 87, 90, 90, 92, 93, 93, 99, 102, 102, 104, 105, 105, 106, 114, 114, 117, 118, 119, 128, 129, 130, 131, 138, 140, 143, 155, 194, 194, 227, 230, 289, 289, 303, 304, 305, 307, 311, 318, 318, 318], "ζ = 1/4*": [13, 21, 24, 41, 44, 46, 50, 52, 57, 58, 62, 62, 64, 68, 72, 75, 77, 79, 80, 85, 87, 88, 90, 90, 92, 93, 101, 101, 103, 105, 106, 108, 108, 113, 114, 115, 118, 119, 126, 128, 131, 132, 139, 139, 143, 152, 194, 194, 227, 229, 289, 289, 303, 304, 305, 307, 312, 316, 319, 320], "ζ = 1/2": [25, 25, 36, 36, 45, 45, 50, 50, 52, 52, 60, 60, 69, 69, 71, 71, 80, 80, 84, 84, 87, 87, 90, 90, 92, 92, 99, 99, 104, 104, 109, 109, 110, 110, 115, 115, 119, 119, 127, 127, 131, 131, 139, 139, 147, 147, 195, 195, 228, 228, 289, 289, 304, 304, 306, 306, 314, 314, 320, 320]}, "(0, 0, ζ)": {"ζ = 0": [0, 0, 0, 45, 48, 49, 49, 52, 57, 61, 62, 63, 66, 67, 71, 75, 76, 81, 83, 83, 84, 87, 90, 92, 93, 93, 99, 102, 104, 105, 105, 106, 107, 114, 114, 118, 118, 119, 128, 129, 130, 138, 140, 141, 142, 143, 194, 194, 226, 230, 289, 289, 303, 304, 306, 307, 311, 315, 318, 324], "ζ = 1/4*": [16, 16, 24, 39, 41, 50, 52, 54, 56, 60, 61, 63, 65, 68, 68, 77, 77, 78, 80, 84, 86, 89, 90, 90, 91, 94, 100, 101, 103, 104, 106, 106, 109, 112, 116, 117, 117, 119, 128, 129, 132, 137, 139, 141, 143, 144, 194, 194, 227, 229, 289, 289, 303, 304, 306, 307, 312, 314, 319, 323], "ζ = 1/2": [29, 29, 30, 30, 44, 44, 51, 51, 55, 55, 62, 62, 67, 67, 71, 71, 80, 80, 82, 82, 86, 86, 89, 89, 93, 93, 100, 100, 104, 104, 106, 106, 112, 112, 115, 115, 119, 119, 128, 128, 135, 135, 140, 140, 144, 144, 194, 194, 228, 228, 289, 289, 304, 304, 306, 306, 313, 313, 321, 321]}}, "density_of_states": {"bin_width_cm-1": 20, "percent_of_modes": [1, 6, 10, 14, 13, 17, 12, 3, 0, 3, 0, 3, 0, 0, 3, 12, 1]}, "mean_frequency_cm-1": 133, "mean_frequency_by_element_cm-1": {"Ba": 78, "As": 217, "Se": 124}, "debye_temperature_of_the_mean_frequency_K": 256, "widest_gap_cm-1": 58, "branch_groups": [{"branches": 46, "range_cm-1": [0, 155], "kinetic_energy_percent": {"Se": 64, "Ba": 26}}, {"branches": 2, "range_cm-1": [192, 195], "kinetic_energy_percent": {"Se": 84, "As": 16}}, {"branches": 2, "range_cm-1": [225, 230], "kinetic_energy_percent": {"Se": 79, "As": 21}}, {"branches": 2, "range_cm-1": [288, 290], "kinetic_energy_percent": {"As": 81, "Se": 19}}, {"branches": 8, "range_cm-1": [302, 324], "kinetic_energy_percent": {"As": 64, "Se": 36}}], "zero_point_energy_meV_per_atom": 24.8, "vibrational_free_energy_meV_per_atom": {"50 K": 23, "100 K": 17, "200 K": -10, "298 K": -48, "600 K": -209, "1000 K": -481}, "vibrational_entropy_J_per_K_mol_atoms": {"50 K": 7.7, "100 K": 18.2, "200 K": 32.5, "298 K": 41.8, "600 K": 58.8, "1000 K": 71.5}, "isochoric_heat_capacity_J_per_K_mol_atoms": {"50 K": 11.6, "100 K": 18.3, "200 K": 22.6, "298 K": 23.8, "600 K": 24.6, "1000 K": 24.8}, "isochoric_specific_heat_at_298_K_J_per_g_K": 0.265, "mean_on_site_force_constant_N_per_m": {"Ba": 57, "As": 259, "Se": 97}, "rms_displacement_along_one_axis_at_298_K_Å": {"Ba": 0.138, "As": 0.12, "Se": 0.139}, "rms_displacement_along_one_axis_at_0_K_Å": {"Ba": 0.044, "As": 0.042, "Se": 0.049}, "rms_displacement_by_axis_at_298_K_Å": {"Ba": {"a": 0.152, "b": 0.136, "c": 0.132}, "As": {"a": 0.123, "b": 0.121, "c": 0.117}, "Se": {"a": 0.142, "b": 0.146, "c": 0.13}}}, "ground_state": {"method": "r²SCAN+rVV10", "program": "dft", "energy_above_hull_meV_per_atom": 11, "magnetic_order": "none"}, "notes_on_the_results": {"notes": ["The zone's boundary is listed only where a wave doubles the cell. The softest mode there has 50% of its kinetic energy on Se, 33% on Ba and 17% on As. Se moves furthest."]}, "run_times": {"this_property": ["r²SCAN+rVV10 single point, 138 runs: from 14 s (20 atoms, 48 k-points) to 2.7 min (40 atoms, 24 k-points) on 16 vCPUs, summing to 2.4 h.", "r²SCAN DFPT permittivity and Born charges with their ground state (20 atoms, 24 k-points, further k-points of its own for the field's response): 40 s on 16 vCPUs (AMD EPYC).", "phonopy, phonon spectrum and thermal properties from given force constants (20 atoms): 4 s on 4 vCPUs (AMD EPYC).", "phonopy, phonon density of states from given force constants (20 atoms): 3 s on 4 vCPUs (AMD EPYC).", "phonopy, phonon dispersion from given force constants (20 atoms): 2 s on 4 vCPUs (AMD EPYC).", "Together these used 39 vCPU-hours."]}}